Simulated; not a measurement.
{"formula": "TlGdP2S6", "space_group": "P2_1", "property": "refractive index and optical absorption", "method": {"name": "r²SCAN+rVV10 by independent particles, moved to HSE06's gap, without excitons, local fields, phonons or spin–orbit coupling", "program": "dft", "known_error": "We have no test on magnets, and in our tests on 54 other crystals with direct gaps over 1.2 eV, it missed the refractive index measured below the gap by 3% on average."}, "notes": ["In a magnet one shift for all transitions is crude, and those within an ion's own shell, which colour many such crystals, are missing. If p, d or f levels of Tl form a band edge, spin–orbit coupling mixes them, which can brighten a weak or forbidden transition, though not one that parity forbids, and can shrink the spread between polarisations. r²SCAN+rVV10 misplaces the f levels of Gd, so the transitions from or to them are unreliable.", "Spin–orbit coupling, which is left out, narrows the band gap by an estimated 0.22 eV, and may move the onsets by as much.", "The onsets share the error of HSE06's gap. In our tests on 56 compounds of Tl, Pb or Bi, HSE06 without spin–orbit coupling missed the measured gap by 0.5 eV on average, and was usually too wide.", "Coordinates of k are in the reciprocal axes of the conventional cell.", "The remaining notes are on the crystal's structure and ground state.", "The gap in r²SCAN+rVV10 is typically 20 to 30% too narrow, by our tests.", "With spin–orbit coupling a gap in r²SCAN+rVV10 is usually too narrow, so it needn't be nearer the real one than the gap without.", "r²SCAN+rVV10 can choose the wrong magnetic order, or give one to a crystal that really has none."], "caution": "The crystal's structure or ground state is in some doubt; see the notes after the results.", "structure": {"cell": {"a": 6.477, "b": 7.298, "c": 9.877, "beta": 91.76}, "sites": [["Tl", "2a", 0.1869, 0, -0.0042], ["Gd", "2a", 0.2878, 0.775, 0.4979], ["P", "2a", 0.1778, 0.2828, 0.3269], ["P", "2a", 0.3068, 0.5103, 0.2052], ["S", "2a", 0.0997, 0.7114, 0.2327], ["S", "2a", 0.0918, 0.6944, 0.7535], ["S", "2a", 0.1332, 0.401, 0.5122], ["S", "2a", 0.3409, 0.4237, 0.0178], ["S", "2a", 0.4082, 0.0899, 0.3316], ["S", "2a", 0.4366, 0.0803, 0.6768]], "relaxed_in": "r²SCAN+rVV10", "starting_structure": "a guess, made by putting other elements into another crystal's structure, and relaxing or resizing it with learned potentials"}, "values": {"refractive_index_at_long_wavelengths": 2.44, "electronic_permittivity": 5.97, "refractive_index_at_589_nm": 2.57, "refractive_index_at_589_nm_by_polarisation": {"along b": 2.52, "at 36° from a": 2.57, "at 37° from c": 2.62}, "birefringence_at_long_wavelengths": 0.091, "birefringence_at_589_nm": 0.099, "abbe_number": 15, "onset_of_direct_absorption_at_1_per_μm_eV": 3.23, "onset_above_band_gap_eV": 0.59, "onset_of_direct_absorption_at_10_per_μm_eV": 3.99, "direct_absorption_at_589_nm_per_μm": 0, "efficiency_of_an_ideal_solar_cell_0.5_μm_thick_by_direct_absorption_percent": 2.5}, "ground_state": {"method": "r²SCAN+rVV10", "program": "dft", "energy_above_hull_meV_per_atom": 0, "magnetic_order": "ferromagnetic", "kind_of_order_is_decided_in_this_method": false}, "notes_on_the_results": {"notes": ["Every transition is moved up by 0.89 eV, which makes the least direct gap 2.97 eV, as in HSE06. The band gap in HSE06 is 2.64 eV, and without phonons nothing is absorbed between the two.", "The transition across r²SCAN+rVV10's least direct gap, at the zone-boundary point k = (0.5, 0, −0.5), is forbidden or nearly so: its Kane energy 2|p|²/m is under 0.01 eV. The first transition at that point whose mean Kane energy is 1 eV or more lies 1.42 eV higher.", "Some polarisation reaches 1 per μm at 3.21 eV, and at 3.30 eV all of them do, a spread of 0.10 eV. The first polarisation lies along b and the last at 13° from a, 90° apart.", "Up to 10 eV, the mean ε₂, smoothed by 0.1 eV, has a peak of 9.8 at 5.9 eV.", "Sunlight (AM1.5G) offers 4.6 mA/cm² above the band gap of 2.64 eV, of which a film 500 nm thick on a mirror, with no reflection at its front, absorbs 1.2 by direct transitions. With only the radiative loss of a perfect absorber with that gap, a film's efficiency would be 2.5%. With so indirect a gap a real film also absorbs with a phonon's help, as silicon does, and could be far more efficient.", "The remaining notes are on the crystal's structure and ground state.", "The magnetic order is undecided, since the lowest states are too close to rank with confidence."]}, "run_times": {"this_property": ["HSE06 single point with band energies (20 atoms, 24 k-points, bands at 5 k-points, spin-polarised): 43 s on 16 vCPUs (AMD EPYC).", "r²SCAN+rVV10 single point with independent-particle optics (20 atoms, 100 k-points, 50-point k-mesh for the optics, 195 bands, k·p interpolation between the k-points, spin-polarised): 89 s on 16 vCPUs (AMD EPYC).", "r²SCAN+rVV10 single point with independent-particle optics (20 atoms, 100 k-points, 1 k-point for the optics, 58 empty bands, spin-polarised): 99 s on 16 vCPUs (AMD EPYC).", "Together these used 62 vCPU-minutes."]}}